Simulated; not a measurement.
{"fragment": "Co(EtCp)2", "formula": "CoC14H18", "covered_by": "Cl*, 8 in the cell, or 5.4 a nm²", "abbreviations": {"EtCp": "ethylcyclopentadienyl, C7H9"}, "face": "CoSi₂(111)", "about": "Part of a network of reactions for the thermal atomic layer deposition of CoSi2 on itself. The slab was cut from the crystal at rev-vdW-DF2's lattice (a = 5.349 Å), and is 10.7 Å thick, with its lowest 50% of atoms held and Si outermost. In rev-vdW-DF2 it had the lowest surface energy of 18 endings of 9 low-index faces that aren't polar, each in its smallest cell, at chemical potentials midway between those of the film's equilibria with its two neighbouring solids. In rev-vdW-DF2's tests of this slab with Cl, CO and an adatom, a finer k-mesh than the energies' moved an energy of adsorption by up to 0.02 eV (1.6%), a wider cell (where the site was the same) by 0.01 eV (1.2%), and more held layers by 0.09 eV (7.5%), where the percentages are of those energies' mean size.", "method": "Plane-wave PAW DFT in our DFT code. rev-vdW-DF2 made the structures and vibrations, from starts that learned potentials proposed, and r²SCAN+rVV10, optB88-vdW and RPBE are single points on those structures. optB88-vdW is close kin to rev-vdW-DF2, so their agreement shows little. RPBE has no dispersion, so it binds large fragments too weakly, to the slab and to each other. A star marks what is adsorbed. Energies are electronic, with no zero-point energy unless they say so. PET-MAD ran with D3 dispersion. The slab is Co48Si96, with its lowest 72 atoms held, in a cell of 1.49 nm² by 30 Å, with a dipole correction. Its k-mesh is 2×2 shifted for structures and 3×3 shifted for energies, which are extrapolated from a Gaussian smearing of 0.2 eV. Each energy had a search for lower electronic states. rev-vdW-DF2's also tested for a magnet, and the other methods have spin only where it found one. In a bond or a structure the slab's atoms are marked (s) and the layer's (l), and z is from the slab's highest atom under the layer alone. Atoms count as bonded within 1.22 times the sum of their covalent radii plus 0.1 Å, and hollows of different stacking aren't told apart. Wavenumbers are with the slab held still, so by the reduced mass the stretch of a bond to one of its atoms is too low, by up to about half where that atom is much the lighter. The layer is held still too, so the stretch of a heavy atom's bond to one of its light atoms can be several times too low. The layer's copies are spectators, and whatever the equation names is added to them. Every structure has that same count, which stay whole on the slab but are arranged anew, and its energy is taken against the layer alone, as its own search arranged it, which needn't be the lowest way. What is added can squeeze the spectators into the rest of a small cell, which can cost more than on a wide face at this coverage. Only a metal atom that is added, bare or in a complex, may bond to spectators, and not if one of its ligands is their like. Any other bond to one counts as another species, and so as another step. Whether such a layer would form, or last at a process's temperature, isn't tested here.", "the_layer_alone_in_rev-vdW-DF2": {"copies_by_their_bonds": {"Cl to 1 Co and 1 Si": 7, "Cl to 1 Si": 1}}, "known_errors": ["Against 9 binding energies of H, O and small molecules on Ru, Rh and Ir, derived from measurements, the mean absolute error was 0.33 eV (29% of the mean size) in rev-vdW-DF2, 0.49 (43%) in r²SCAN+rVV10, 0.33 (29%) in optB88-vdW and 0.29 (25%) in RPBE. In rev-vdW-DF2, all of them were too strong. RPBE's error is mostly that of NH₃ and two alkanes, which it binds too weakly or not at all. In rev-vdW-DF2, 7 differences between them of over 0.2 eV (0.61 on average) were 25% off, and 100% had the right sign. So rev-vdW-DF2 missed our pass mark (0.2 eV and 25%, with differences under 50% off and 85% right in sign). Trends between faces are barely tested. No measured case had a halogen, a precursor or a large ligand, or was on Mo or a compound.", "In all 26 whole reactions that were checked against tabulated enthalpies (of metal halides, carbonyls and RuO₄), all four methods put the way from the gaseous precursor to the film too far uphill, by a mean 1.6 to 1.9 eV a molecule (47% to 57% of the mean size). Their spread doesn't show this error, and how it's shared among the steps is unknown.", "That check is of clean faces. Among spectators only two values were checked, water's binding among O on Ru and CO's barrier to burning among O on Rh (with 0.44 of a layer, against the measured 0.5), and the mean absolute error was 0.18 eV (20% of the mean size) in rev-vdW-DF2, 0.33 (37%) in r²SCAN+rVV10, 0.18 (21%) in optB88-vdW and 0.27 (30%) in RPBE. These are too few for a pass.", "A lower arrangement may exist. A fragment that is no step's reactant has seldom had such a start.", "Of 161 random states and tops on covered faces, a search twice as long from another seed found one lower by over 0.1 eV for 29 (18%), by 1.12 eV at most, and only a higher one for 25. It found one for 1 of the 2 that had none.", "In 14 random cases with no spin in the narrower cells, VASP's r²SCAN+rVV10 gave the saddles' heights over their two ends within 0.008 eV of this program's on average (1.0% of their mean size), and 0.04 eV at worst."], "search": "The learned potential PET-MAD relaxed 56 starts, and then 32 changes to the lowest. The starts brought the free molecule down onto the layer or into a hole in it, or took its poses from the clean face, so a lower form may lie behind a barrier. Another learned potential relaxed the lowest again. DFT relaxed 5 of the proposed structures.", "reaction": "Co(EtCp)2(g) → Co(EtCp)2*", "its_energy_eV": {"covered": {"rev-vdW-DF2": -2.67, "r²SCAN+rVV10": -2.24, "optB88-vdW": -3.17, "RPBE": -1.55, "range": "1.62 eV, 67% of their mean size (0.93 eV without RPBE)", "signs": "agree"}, "clean": {"rev-vdW-DF2": -1.85, "r²SCAN+rVV10": -1.96, "optB88-vdW": -1.95, "RPBE": -0.57}}, "rise_from_the_clean_face_eV": {"rev-vdW-DF2": -0.82, "r²SCAN+rVV10": -0.28, "optB88-vdW": -1.22, "RPBE": -0.98, "range": "0.94 eV, 114% of their mean size (0.94 eV without RPBE)", "signs": "agree"}, "in_rev-vdW-DF2": {"bonded": "it lies clear of the slab", "bonded_on_the_clean_face": "no bond to the slab", "bonds_to_the_slab_Å": "none, and the nearest contact is 2.91 Å", "own_bonds_Å": {"C2–C6": 1.53, "Co1–C9": 2.06, "C6–C9": 1.5, "Co1–C10": 2.04, "C9–C10": 1.44, "Co1–C12": 2.04, "C10–C12": 1.43, "Co1–C14": 2.03, "C12–C14": 1.43, "Co1–C16": 2.04, "C9–C16": 1.44, "C14–C16": 1.43, "C18–C22": 1.53, "Co1–C25": 2.06, "C22–C25": 1.49, "Co1–C26": 2.05, "C25–C26": 1.44, "Co1–C28": 2.04, "C26–C28": 1.43, "Co1–C30": 2.03, "C28–C30": 1.43, "Co1–C32": 2.04, "C25–C32": 1.44, "C30–C32": 1.43}, "bader_charge_e": 0.7, "bader_charges_e": {"Co1": 0.7, "C2": 0.03, "C6": 0.07, "C9": -0.07, "C10": -0.1, "C12": -0.1, "C14": -0.1, "C16": -0.11, "C18": 0.02, "C22": 0.06, "C25": -0.07, "C26": -0.11, "C28": -0.09, "C30": -0.11, "C32": -0.11}, "work_function_eV": {"the_layer_alone": 5.09, "with_it": 3.75}, "wavenumbers_cm-1": "22 37 40 47 54 57 72 86 96 126 141 180 196 227 229 250 286 325 354 378 399 427 434 467 500 560 569 578 592 622 623 756 766 819 823 827 835 862 867 878 889 894 897 899 926 971 974 1014 1017 1034 1037 1045 1046 1048 1052 1055 1062 1190 1195 1218 1221 1245 1248 1297 1303 1338 1350 1361 1367 1371 1374 1382 1387 1396 1422 1442 1443 1452 1453 1458 1461 2897 2912 2939 2951 2956 2963 3004 3017 3022 3030 3114 3121 3126 3131 3136 3137 3147 3154", "to_the_nearest_spectators_Å": ["H31–Cl(l) 2.59", "H23–Cl(l) 2.81", "H19–Cl(l) 2.84"], "structure_Å": "Co1 0.00 0.00 4.58; C2 2.91 2.39 5.11; H3 2.90 1.82 4.18; H4 3.40 3.35 4.90; H5 3.54 1.85 5.84; C6 1.50 2.62 5.65; H7 1.55 3.20 6.59; H8 0.92 3.25 4.95; C9 0.72 1.37 5.94; C10 -0.71 1.27 6.01; H11 -1.41 2.08 5.82; C12 -1.06 -0.08 6.32; H13 -2.07 -0.48 6.41; C14 0.15 -0.83 6.43; H15 0.23 -1.90 6.62; C16 1.25 0.06 6.20; H17 2.30 -0.22 6.17; C18 2.02 -3.19 3.87; H19 2.77 -2.82 3.15; H20 2.22 -2.72 4.84; H21 2.19 -4.27 3.96; C22 0.60 -2.92 3.38; H23 0.45 -3.42 2.41; H24 -0.14 -3.38 4.05; C25 0.25 -1.48 3.18; C26 -1.08 -0.94 3.12; H27 -2.00 -1.50 3.27; C28 -0.99 0.46 2.87; H29 -1.84 1.15 2.80; C30 0.39 0.81 2.77; H31 0.80 1.81 2.61; C32 1.16 -0.39 2.95; H33 2.25 -0.45 2.97; Cl(l) 1.87 4.10 2.05; Cl(l) -1.44 -5.46 2.04; Cl(l) 5.08 -1.60 2.04"}, "doubts": ["Some of these results are doubtful; see the notes after them."], "notes_on_the_results": {"doubts": ["Co(EtCp)2* has no bond to the surface, but a Bader charge of +0.70 e in rev-vdW-DF2. The energy of such a transfer of charge depends on the cell's area, and these functionals tend to overstate it.", "Co(EtCp)2* on the clean face has no bond to the surface, but a Bader charge of +0.62 e in rev-vdW-DF2. The energy of such a transfer of charge depends on the cell's area, and these functionals tend to overstate it."]}, "run_times": ["a search for a fragment's layers with the learned potential PET-MAD (168 atoms): 7,749 s on 16 vCPUs (AMD EPYC).", "anneals by molecular dynamics, and relaxations with a learned potential, and not DFT (152 atoms): 114 s on one shared H100.", "relaxations with a learned potential, and not DFT, 2 runs (152 to 185 atoms): 2 to 4 s each on one shared H100.", "rev-vdW-DF2 relaxation of a slab in our DFT code, 9 runs (152 to 185 atoms): 108 to 805 s each on 16 vCPUs (AMD EPYC, Intel Xeon).", "rev-vdW-DF2 single point on a slab in our DFT code, with a search for lower electronic states, 3 runs (152 atoms): 47 to 667 s each on 16 vCPUs (AMD EPYC).", "a search for a fragment's poses with the learned potential PET-MAD (177 atoms): 1,733 s on 16 vCPUs (AMD EPYC).", "a search for a fragment's poses among spectators with the learned potential PET-MAD (185 atoms): 1,036 s on 16 vCPUs (Intel Xeon).", "r²SCAN+rVV10 single point on a slab in our DFT code, with a search for lower electronic states, 2 runs (152 to 185 atoms): 315 to 612 s each on 16 vCPUs (AMD EPYC, Intel Xeon).", "optB88-vdW single point on a slab in our DFT code, with a search for lower electronic states, 2 runs (152 to 185 atoms): 138 to 305 s each on 16 vCPUs (AMD EPYC, Intel Xeon).", "RPBE single point on a slab in our DFT code, with a search for lower electronic states, 2 runs (152 to 185 atoms): 66 to 398 s each on 16 vCPUs (AMD EPYC, Intel Xeon).", "a run of our DFT code that needed more memory (185 atoms): 805 s on 16 vCPUs (AMD EPYC).", "rev-vdW-DF2 single point on a slab in our DFT code, with a search for lower electronic states (185 atoms): 387 s on 32 vCPUs (AMD EPYC).", "rev-vdW-DF2 force constants of an adsorbate by finite differences in our DFT code, 6 runs (185 atoms): 1,558 to 3,820 s each on 16 vCPUs (Intel Xeon)."]}